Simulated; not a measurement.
{"formula": "Sr3CaFe4O12", "space_group": "Amm2", "property": "electric field gradients and quadrupole couplings", "method": {"name": "r²SCAN+U (U = 2.5 eV on Fe)", "program": "dft", "known_error": "In our tests on 74 crystals, none a known magnet or with a U, 83 quadrupole couplings lay typically 10% from the measured ones, but small ones can be far off, and in four salts with nearly degenerate d orbitals Fe's Mössbauer splittings were mostly 1.6 to 3 times too large."}, "notes": ["The gradients are for atoms at rest. Vzz is the tensor's principal value of largest size. A coupling is the size of eQVzz/h, for the isotope's tabulated quadrupole moment Q (Stone, IAEA, INDC(NDS)-0833, 2021). A site's number counts its element's sites in the structure's order.", "The gradients are those of the magnetic state, whose order, uneven filling of the orbitals or slight distortion can give a site a gradient or an asymmetry that the structure's symmetry forbids. Where it makes a site's atoms differ, the largest is given. An NQR line leaves out the hyperfine field of that order, which would split it.", "The remaining notes are on the crystal's structure and ground state.", "r²SCAN+U can choose the wrong magnetic order, or give one to a crystal that really has none."], "caution": "Some of these results are doubtful; see the notes after them.", "values": {"sites": {"Sr1": {"Vzz_1e21_V_per_m2": -1.78, "asymmetry": 0.58, "isotope": "87Sr", "quadrupole_coupling_size_MHz": 13.1, "highest_NQR_line_MHz": 2.13}, "Sr2": {"Vzz_1e21_V_per_m2": 1.05, "asymmetry": 0.37, "isotope": "87Sr", "quadrupole_coupling_size_MHz": 7.77, "highest_NQR_line_MHz": 1.28}, "Sr3": {"Vzz_1e21_V_per_m2": 0.84, "asymmetry": 0.84, "isotope": "87Sr", "quadrupole_coupling_size_MHz": 6.17, "highest_NQR_line_MHz": 0.966}, "Ca": {"Vzz_1e21_V_per_m2": -1.08, "asymmetry": 0.29, "isotope": "43Ca", "quadrupole_coupling_size_MHz": 1.07, "highest_NQR_line_MHz": 0.227}, "Fe": {"Vzz_1e21_V_per_m2": 0.38, "asymmetry": 0.68}, "O1": {"Vzz_1e21_V_per_m2": 12.7, "asymmetry": 0.03, "Vzz_axis": "along b (towards a neighbouring Fe)", "isotope": "17O", "quadrupole_coupling_size_MHz": 7.84, "highest_NQR_line_MHz": 2.35}, "O2": {"Vzz_1e21_V_per_m2": 12.3, "asymmetry": 0.09, "Vzz_axis": "along b (towards a neighbouring Fe)", "isotope": "17O", "quadrupole_coupling_size_MHz": 7.59, "highest_NQR_line_MHz": 2.27}, "O3": {"Vzz_1e21_V_per_m2": 12.2, "asymmetry": 0.03, "Vzz_axis": "along a (towards a neighbouring Fe)", "isotope": "17O", "quadrupole_coupling_size_MHz": 7.56, "highest_NQR_line_MHz": 2.27}, "O4": {"Vzz_1e21_V_per_m2": 12.5, "asymmetry": 0.08, "Vzz_axis": "along a (towards a neighbouring Fe)", "isotope": "17O", "quadrupole_coupling_size_MHz": 7.73, "highest_NQR_line_MHz": 2.32}, "O5": {"Vzz_1e21_V_per_m2": 12.7, "asymmetry": 0.04, "Vzz_axis": "along c (towards a neighbouring Fe)", "isotope": "17O", "quadrupole_coupling_size_MHz": 7.84, "highest_NQR_line_MHz": 2.35}}}, "structure": {"cell": {"a": 7.655, "b": 7.648, "c": 7.69}, "sites": [["Sr", "2a", 0, 0, 0.0018], ["Sr", "2a", 0, 0, 0.5], ["Sr", "2b", 0.5, 0, 0.5038], ["Ca", "2b", 0.5, 0, 0.0079], ["Fe", "8f", 0.2518, 0.25, 0.7528], ["O", "4c", 0.2315, 0, 0.2484], ["O", "4c", 0.2771, 0, 0.7633], ["O", "4d", 0, 0.2301, 0.7519], ["O", "4e", 0.5, 0.2238, 0.2462], ["O", "8f", 0.2529, 0.2464, 0.5026]], "relaxed_in": "r²SCAN+U (U = 2.5 eV on Fe)", "starting_structure": "a calculated one from the Alexandria database"}, "ground_state": {"method": "r²SCAN+U", "program": "dft", "energy_above_hull_meV_per_atom": 12, "magnetic_order": "ferromagnetic"}, "notes_on_the_results": {"notes": ["By Löwdin's projections, O1's p orbital along the axis of Vzz holds 1.48 electrons, and the two across it 1.76 each on average; O4's p orbital along the axis of Vzz holds 1.48 electrons, and the two across it 1.76 each on average; O5's p orbital along the axis of Vzz holds 1.48 electrons, and the two across it 1.76 each on average. These counts move charge from anions to cations, so they compare only between sites with like neighbours, and to about 0.03 electron. In our tests such counts followed large changes of a gradient, but not always those of about 10%.", "At Sr1, Sr2, Sr3, Ca and Fe, a coarser mesh of k-points may change the gradient by up to a quarter, or by 0.04 × 10²¹ V/m² where it is small.", "Where the asymmetry is near 1, Vzz's sign and axis say little.", "The remaining notes are on the crystal's structure and ground state.", "The electrons with a U may settle in several states, and this is the lowest that a search found in this cell.", "The crystal comes out as a metal with its U, which suits insulators: a U favours moments, and an order of charges or orbitals that would open a gap can be missed."]}, "run_times": {"this_property": ["r²SCAN+U single point with electric field gradients, 2 runs (20 atoms, spin-polarised): 76 s (392 k-points) and 2.3 min (810 k-points) on 16 vCPUs (AMD EPYC).", "r²SCAN+U single point (20 atoms, 392 k-points, spin-polarised): 90 s on 16 vCPUs (AMD EPYC).", "Together these used 81 vCPU-minutes."]}}